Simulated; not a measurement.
{"formula": "ScPd6As", "space_group": "P4/mmm", "property": "band gap", "method": {"name": "HSE06, without phonons or spin–orbit coupling", "program": "dft", "known_error": "In our tests HSE06 closed several narrow gaps, of up to 0.3 eV, and an optical one of 0.75 eV. A zero can also be false where the real crystal has a lower symmetry."}, "structure": {"cell": {"a": 3.944, "c": 7.909}, "sites": [["Sc", "1a", 0, 0, 0], ["Pd", "1c", 0.5, 0.5, 0], ["Pd", "1d", 0.5, 0.5, 0.5], ["Pd", "4i", 0, 0.5, 0.2541], ["As", "1b", 0, 0, 0.5]], "relaxed_in": "r²SCAN", "starting_structure": "a calculated one from the Alexandria database"}, "values": {"band_gap_eV": 0.0}, "ground_state": {"method": "r²SCAN", "program": "dft", "energy_above_hull_meV_per_atom": 113, "band_gap_eV": 0.0, "magnetic_order": "none"}, "run_times": {"this_property": ["HSE06 single point with band energies (8 atoms, 128 k-points, bands at 4 k-points): 18 s on 16 vCPUs (AMD EPYC)."]}}